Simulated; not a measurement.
{"formula": "YSc2Cu2", "space_group": "P4/mbm", "property": "relaxed structure and formation energy", "method": {"name": "r²SCAN", "program": "dft", "known_error": "On alloys and other crystals with few anions or none in our tests, it missed measured formation enthalpies by 0.05 eV per atom and volumes by 1.5% on average. Its competing phases and elements may have used any of our builds. Put on one zero, their energies agreed within 0.13 meV per atom in nine of ten, but about one magnetic run in fifty ended in another state."}, "notes": ["DFT took every step of the relaxation. No distortion of lower symmetry was looked for, except any that an order of spins or orbitals brings, so the crystal may be unstable against one.", "The hull is built from a list of measured and predicted phases of these elements, in the same method. Most of those were relaxed by a learned potential and then loosely by DFT, which in a few left the potential's cell as it was.", "In our tests the cohesive energies of 22 transition metals missed by 0.4 eV per atom on average, and a compound carries its elements' errors in proportion.", "The states at the Fermi level are averaged over about 0.1 eV.", "The formation energy is relative to hcp Y (ferromagnetic in r²SCAN, unlike the real metal; the moments lower that metal by about 40 meV per Y atom), hcp Sc (ferromagnetic in r²SCAN, unlike the real metal; the moments lower that metal by about 40 meV per Sc atom) and fcc Cu.", "Our list of phases has no other structure of this formula, so none was compared."], "caution": "Some of these results are doubtful; see the notes after them.", "structure": {"cell": {"a": 7.513, "c": 3.601}, "sites": [["Y", "2a", 0, 0, 0], ["Sc", "4h", 0.1597, 0.6597, 0.5], ["Cu", "4g", 0.3786, 0.8786, 0]], "relaxed_in": "r²SCAN", "before_relaxation": {"source": "a calculated one from the Alexandria database", "space_group": "P4/mbm", "cell": {"a": 7.583, "c": 3.568}, "sites": [["Y", "2a", 0, 0, 0], ["Sc", "4h", 0.16, 0.66, 0.5], ["Cu", "4g", 0.3768, 0.8768, 0]]}}, "values": {"formation_energy_eV_per_atom": -0.117, "energy_above_hull_meV_per_atom": 103, "cohesive_energy_eV_per_atom": 4.11, "band_gap_eV": 0.0, "states_at_fermi_level_per_eV_per_atom": 1.39, "unenhanced_sommerfeld_coefficient_mJ_per_K2_per_mol_of_atoms": 3.27, "density_g_per_cm3": 5.0, "volume_Å3_per_atom": 20.32, "magnetic_order": "none", "dimensions_of_bonding": 3, "is_polar": false, "nearest_neighbours_Å": {"Cu–Cu": 2.58, "Sc–Cu": 2.79, "Y–Cu": 2.99}, "neighbours": {"Y": "4 Cu at 2.99 Å, 8 Sc at 3.35 Å and 2 Y at 3.60 Å", "Sc": "6 Cu (4 at 2.79 and 2 at 2.94 Å), 4 Y at 3.35 Å and 3 Sc (1 at 3.39 and 2 at 3.60 Å)", "Cu": "1 Cu at 2.58 Å, 6 Sc (4 at 2.79 and 2 at 2.94 Å) and 2 Y at 2.99 Å"}, "lowest_mixture_of_other_formulas": [{"formula": "Sc2Cu", "space_group": "Pnma", "share_of_atoms": 0.6, "formation_energy_eV_per_atom": -0.205, "structure_is_by_analogy": true}, {"formula": "YCu", "space_group": "Pnma", "share_of_atoms": 0.4, "formation_energy_eV_per_atom": -0.242, "structure_is_from": "the Materials Project"}], "energy_above_that_mixture_meV_per_atom": 103}, "notes_on_the_results": {"notes": ["Started from a learned potential's guess instead, DFT relaxes the crystal into another form, which isn't clearly lower.", "No lower state came from starting with parallel or opposed spins."]}, "run_times": {"relaxation_and_ground_state": ["The learned potential PET-MAD, first guess at the structure, which DFT may not use (10 atoms): 12 s on 4 vCPUs (AMD EPYC).", "r²SCAN single point, 18 runs (10 atoms): from 17 s (216 k-points, light settings) to 98 s (216 k-points, spin-polarised, light settings) on 4 vCPUs (Intel Xeon), summing to 11 min.", "r²SCAN single point, 15 runs (spin-polarised): from 16 s (20 atoms, 108 k-points, light settings) to 44 s (10 atoms, 448 k-points) on 16 vCPUs (Intel Xeon), summing to 7.2 min.", "r²SCAN relaxation, 2 runs (10 atoms, 180 k-points, spin-polarised): 26 s (9 steps) and 42 s (8 steps) on 16 vCPUs (Intel Xeon).", "r²SCAN relaxation, 4 runs (10 atoms): from 21 s (180 k-points, 2 steps) to 57 s (72 k-points, spin-polarised, 4 steps) on 4 vCPUs (Intel Xeon), summing to 2.7 min.", "r²SCAN single point with band energies (10 atoms, 216 k-points, bands at 129 k-points): 12 s on 16 vCPUs (Intel Xeon).", "Together these used 3.2 vCPU-hours."]}}